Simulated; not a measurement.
{"formula": "LaZnAsO", "space_group": "P4/nmm", "property": "point defect", "of": {"defect": "Mg on La's site"}, "method": {"name": "r²SCAN supercell at one k-point, searched from several starting structures in PBEsol, corrected for its size, and set against HSE06's band edges", "program": "VASP 6.6.1, with our DFT code for the band edges and the permittivity, and pydefect 0.10.1 for the correction", "known_error": "Twenty-four acceptors' levels were 0.26 eV from measured ones on average, and mostly too deep; formation energies were 0.5 eV off for Schottky and Frenkel pairs, nearly all in halides, and a like calculation of neutral oxygen vacancies was 0.8 eV off."}, "notes": ["Charges from +1 to −1 were calculated, in a supercell of 64 atoms whose images lie 11.6 Å apart. There, at one mean-value k-point, away from Γ, VASP relaxed seven defect structures with PBEsol, and then, with r²SCAN, the best at each charge that the defect held. A relaxation stops, often at its first step in the second functional, once it is predicted to gain under 4 meV more in the first or 8 meV in the second, and that gain is counted. One that runs out of steps may have up to 50 meV left. The size correction (after Kumagai and Oba) uses a static permittivity of 20 to 26 by axis.", "O₂ is taken as no richer than at 1000 K and 1 bar, and all else is at 0 K.", "Only the nearest neighbours are listed, so longer bonds may be left out."], "values": {"host_band_gap_eV": 1.31, "stable_charges": [0, -1], "transition_levels": [{"charges": "0/-1", "above_valence_band_eV": 0.01, "below_conduction_band_eV": 1.29, "kind": "shallow acceptor"}], "formation_energy_with_fermi_level_at_valence_band_top_eV": {"0": 1.7, "-1": 1.71}, "formation_energy_with_fermi_level_in_mid_gap_eV": 1.06, "growth_for_these_energies": {"favours_the_defect": "most", "chemical_potentials_from_elements_at_0_K_eV": {"Mg": -1.77, "La": -3.73}, "in_equilibrium_with": ["solid Zn₃As₂ from the Materials Project", "solid ZnAs₂ from the Materials Project", "solid MgO from the Materials Project"]}}, "structure": {"origin_choice": 2, "cell": {"a": 4.09, "c": 9.109}, "sites": [["La", "2c", 0.25, 0.25, 0.3662], ["Zn", "2a", 0.75, 0.25, 0], ["As", "2c", 0.25, 0.25, 0.8314], ["O", "2b", 0.75, 0.25, 0.5]], "relaxed_in": "r²SCAN", "starting_structure": "a calculated one from the Materials Project"}, "ground_state": {"method": "r²SCAN", "program": "our DFT code", "energy_above_hull_meV_per_atom": 0, "magnetic_order": "none"}, "notes_on_the_results": {"notes": ["Aligned by the mean electrostatic potential, HSE06's valence-band top lies 0.22 eV below r²SCAN's, and its conduction-band bottom 0.21 eV above r²SCAN's, whose gap is 0.88 eV with the supercell's settings. Unless it is said below, a deep level stays put while those edges move, so its depth changes by that edge's shift.", "The level (0/−1) is shallow: no deeper state of its hole was found by a search that began in PBEsol, and a hydrogen-like model with a calculated band mass of 0.64 free-electron masses binds it by roughly 0.015 eV.", "At a charge of −1, it has 4 O at 2.05 Å, where La had 4 O at 2.38 Å, and lies 0.9 Å off the site.", "The remaining notes are on the crystal's structure and ground state.", "At its size, the gap in r²SCAN is typically 20 to 40% too narrow, by our tests, and can be under half the real one."]}, "run_times": {"this_property": ["Our DFT code, r²SCAN single point (8 atoms, 64 k-points): 7 s on 4 vCPUs (AMD EPYC).", "Our DFT code, HSE06 single point with band energies (8 atoms, 147 k-points, bands at 3 k-points): 74 s on 16 vCPUs (AMD EPYC).", "Our DFT code, r²SCAN single point with band energies (8 atoms, 128 k-points, bands at 4 k-points): 8 s on 4 vCPUs (AMD EPYC).", "Our DFT code, r²SCAN DFPT Γ-point phonons, permittivity and Born charges with their ground state (8 atoms, 144 k-points, 1,152-point k-mesh for the density and further k-points of its own for the field's response): 57 s on 16 vCPUs (AMD EPYC).", "pydefect, finite-size charge corrections, 6 runs: 2 s each on 4 vCPUs (AMD EPYC), summing to 12 s.", "Its runs, timed or not, include those on the perfect crystal, and any on an element, but not those behind its hull of competing phases."]}}